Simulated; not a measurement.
{"material": "amorphous Hf₆₅Y₂₇Sc₈ oxide", "family": "amorphous high-κ oxides", "design": {"base": "Hf", "second": "Sc", "second_percent": 8, "third": "Y", "third_percent": 27, "fourth": null, "fourth_percent": 0, "nitrogen": 0}, "nominal_atomic_percent": {"Hf": 23.01, "O": 64.6, "Sc": 2.83, "Y": 9.56}, "method": "One cell of this glass, which learned potentials quenched from the melt and DFT then relaxed. One cell's values scatter about the glass's. Springs kept the hot anions from pairing. So fast a quench leaves more disorder than a real glass has, and the composition may really crystallise or unmix. VASP then calculated the cells in r²SCAN+rVV10 at one k-point, without spin. A cell counts as relaxed if no force is over 0.15 eV/Å. A learned potential proposes how the ions follow a strain or a field, and directions in which it slides are pinned. That can leave one cell's modulus a fifth too high. The moduli are Voigt's averages, an upper bound. Neighbours are counted within 1.32 times the cation's usual distance to its three nearest anions, and their means are over the cations. The mean bond length averages each kind of bond's median. The formation energy is from the elements' crystals and molecules, whose runs had their own cutoff and k-meshes, with no correction. The electrons' responses are plain r²SCAN's. The spectrum is of independent electrons on a finer mesh, with the empty bands raised by HSE06's shift. Tauc's line is fitted where α is 30,000 to 200,000 per cm, and no gap is given where it ends well below the cells' lowest transitions. The index is at 633 nm, from ε∞ in a finite field, with that spectrum's dispersion.", "check_against_measurements": {"summary": "Against measurements on dense films and bulk glasses of oxides and oxynitrides, this method's mean error, and its root-mean-square error in a change, were: density 1% low and 5% (45 cases); Young's modulus 18% low and 21% (29 cases); index 1% high and 3% (34 cases); dielectric constant κ 3% low and 37% (76 cases); Tauc gap 13% low and 23% (31 cases, and 1 with no value). Over amorphous materials of all sorts, they were 1% high and 2% for 50 bond lengths, and 1% high and 13% for 53 coordination numbers. No formation energy or thermal conductivity was compared.", "properties": {"density": {"bar": "met", "least_change_taken_as_resolved": "12%"}, "Young's modulus": {"bar": "missed, with an error in a change of 21% (23% among films), against a bar of 11% and 64% for predicting no change", "least_change_taken_as_resolved": "26%"}, "refractive index": {"bar": "missed, with an error in a change of 4.1% among films, against a bar of 3.5% and 19% for predicting no change", "least_change_taken_as_resolved": "7%"}, "dielectric constant κ": {"bar": "missed, with an error in a change of 37% (45% among films), against a bar of 15% and 90% for predicting no change", "least_change_taken_as_resolved": "57%"}, "Tauc gap": {"bar": "missed, with an error in a change of 23%, against a bar of 9% and 39% for predicting no change", "least_change_taken_as_resolved": "26%"}, "mean bond length": {"bar": "missed, with an error in a change of 2.7% among films, against a bar of 2% and 22% for predicting no change", "least_change_taken_as_resolved": "4%"}, "mean coordination number": {"bar": "missed, with an error in a change of 13% (15% among films), against a bar of 10% and 69% for predicting no change", "least_change_taken_as_resolved": "17%"}}}, "atoms_in_the_cell": {"Hf": 22, "O": 62, "Sc": 3, "Y": 9}, "density_g_per_cm3": 8.092, "youngs_modulus_gpa": 129.887, "mean_coordination": 6.382, "mean_bond_length_angstrom": 2.167, "formation_energy_ev_per_atom": -3.799, "static_dielectric_constant": 21.521, "refractive_index": 2.081, "tauc_gap_ev": 5.423, "bulk_modulus_gpa": 126.785, "shear_modulus_gpa": 48.857, "electronic_dielectric_constant": 4.207, "hse06_gap_between_levels_at_gamma_ev": 5.497, "failures": [], "structure_from_the_learned_potential": {"cubic_cell_side_angstrom": 10.656, "positions_angstrom": {"Hf": [[2.568, 8.781, 9.299], [8.574, 9.118, 1.908], [3.217, 9.791, 1.65], [1.987, 3.363, 6.355], [5.203, 2.568, 6.192], [7.735, 5.102, 7.643], [3.73, 5.365, 4.229], [8.85, 3.591, 1.634], [9.255, 7.856, 5.758], [0.478, 0.045, 3.721], [8.691, 2.451, 5.415], [5.553, 3.605, 0.687], [5.952, 8.487, 3.573], [4.043, 6.787, 0.604], [6.952, 10.633, 7.016], [9.543, 8.576, 8.714], [7.473, 6.324, 0.484], [0.352, 6.614, 0.447], [0.184, 4.545, 3.818], [0.358, 3.616, 9.087], [5.317, 7.727, 6.517], [0.898, 7.562, 3.421]], "O": [[9.645, 2.626, 10.507], [5.922, 6.037, 7.326], [4.069, 4.789, 10.589], [3.422, 8.267, 6.971], [9.07, 5.048, 3.147], [8.196, 2.6, 3.395], [5.283, 9.416, 5.295], [6.855, 4.843, 1.793], [2.394, 10.395, 8.017], [1.853, 1.049, 2.455], [8.828, 6.838, 7.607], [10.62, 6.409, 4.996], [2.09, 10.364, 0.033], [7.412, 7.477, 5.126], [8.059, 4.434, 5.763], [1.146, 4.79, 7.588], [7.257, 2.401, 0.957], [6.708, 1.469, 5.341], [3.776, 5.598, 2.238], [0.278, 8.45, 7.015], [0.014, 3.356, 5.395], [5.209, 6.759, 4.492], [7.344, 7.42, 2.329], [2.268, 3.845, 4.018], [10.135, 8.878, 4.179], [3.562, 2.996, 7.701], [1.231, 4.994, 10.342], [0.613, 7.759, 9.441], [5.284, 2.365, 9.858], [1.8, 2.463, 10.295], [3.423, 6.919, 9.186], [9.828, 0.068, 2.055], [9.874, 0.875, 4.997], [2.353, 7.878, 0.712], [8.705, 9.485, 6.904], [7.105, 0.237, 8.978], [3.313, 5.094, 6.286], [8.496, 1.476, 7.198], [6.321, 3.452, 7.591], [4.236, 2.829, 1.936], [7.485, 9.812, 3.519], [2.432, 6.912, 4.572], [1.066, 5.83, 2.315], [0.956, 2.196, 7.705], [1.9, 9.229, 3.042], [4.578, 8.302, 2.092], [0.138, 3.268, 2.217], [6.866, 4.835, 9.779], [4.303, 9.628, 10.172], [10.188, 10.383, 9.207], [1.649, 10.578, 5.371], [4.971, 0.724, 7.238], [5.841, 7.3, 10.52], [6.251, 8.82, 7.847], [9.14, 3.914, 8.368], [9.325, 5.446, 0.46], [4.555, 0.256, 2.811], [5.259, 3.937, 4.586], [8.439, 8.119, 10.409], [7.093, 10.134, 1.009], [3.393, 1.856, 5.428], [10.282, 7.938, 1.769]], "Sc": [[3.435, 10.301, 6.249], [3.375, 1.84, 3.43], [6.297, 9.319, 9.972]], "Y": [[2.249, 3.937, 1.318], [0.318, 0.906, 0.375], [7.078, 5.373, 4.036], [0.114, 0.242, 7.034], [4.459, 4.872, 8.44], [1.716, 6.747, 6.699], [3.469, 1.324, 9.199], [7.652, 2.315, 9.267], [6.731, 1.035, 2.696]]}}, "structure_relaxed_by_dft": {"cubic_cell_side_angstrom": 10.63, "positions_angstrom": {"Hf": [[2.552, 8.757, 9.248], [8.543, 9.093, 1.918], [3.193, 9.753, 1.627], [1.982, 3.35, 6.337], [5.198, 2.568, 6.186], [7.725, 5.095, 7.633], [3.727, 5.352, 4.221], [8.837, 3.588, 1.626], [9.229, 7.84, 5.748], [0.46, 0.05, 3.693], [8.667, 2.466, 5.42], [5.55, 3.592, 0.687], [5.902, 8.512, 3.546], [4.017, 6.758, 0.593], [6.934, 10.6, 6.994], [9.504, 8.568, 8.693], [7.46, 6.308, 0.489], [0.368, 6.604, 0.437], [0.185, 4.535, 3.808], [0.37, 3.61, 9.071], [5.322, 7.707, 6.496], [0.883, 7.539, 3.418]], "O": [[9.629, 2.634, 10.475], [5.905, 6.017, 7.305], [4.055, 4.755, 10.565], [3.418, 8.252, 6.98], [9.059, 5.066, 3.121], [8.186, 2.617, 3.4], [5.287, 9.42, 5.312], [6.844, 4.825, 1.786], [2.383, 10.383, 7.979], [1.858, 1.038, 2.418], [8.809, 6.835, 7.601], [10.592, 6.394, 4.996], [2.067, 10.32, 0.013], [7.368, 7.492, 5.146], [8.055, 4.454, 5.742], [1.164, 4.784, 7.587], [7.256, 2.388, 0.959], [6.689, 1.462, 5.321], [3.769, 5.561, 2.23], [0.278, 8.451, 6.979], [0.013, 3.356, 5.396], [5.179, 6.777, 4.468], [7.301, 7.4, 2.348], [2.262, 3.829, 3.994], [10.09, 8.87, 4.161], [3.566, 2.991, 7.682], [1.244, 4.981, 10.333], [0.604, 7.742, 9.396], [5.293, 2.347, 9.831], [1.807, 2.456, 10.265], [3.405, 6.886, 9.16], [9.789, 0.076, 2.034], [9.851, 0.894, 4.975], [2.316, 7.842, 0.703], [8.694, 9.474, 6.888], [7.098, 0.218, 8.964], [3.295, 5.076, 6.262], [8.468, 1.467, 7.182], [6.328, 3.44, 7.572], [4.251, 2.783, 1.947], [7.474, 9.8, 3.53], [2.425, 6.9, 4.56], [1.067, 5.813, 2.31], [0.959, 2.19, 7.685], [1.871, 9.203, 3.013], [4.54, 8.263, 2.065], [0.139, 3.246, 2.22], [6.858, 4.823, 9.754], [4.278, 9.58, 10.154], [10.162, 10.373, 9.187], [1.66, 10.573, 5.321], [4.962, 0.726, 7.242], [5.819, 7.261, 10.496], [6.265, 8.782, 7.838], [9.137, 3.902, 8.324], [9.308, 5.432, 0.443], [4.552, 0.187, 2.853], [5.26, 3.942, 4.589], [8.4, 8.111, 10.392], [7.032, 10.093, 1.037], [3.388, 1.858, 5.425], [10.236, 7.903, 1.769]], "Sc": [[3.433, 10.287, 6.23], [3.371, 1.792, 3.428], [6.278, 9.281, 9.952]], "Y": [[2.252, 3.902, 1.333], [0.317, 0.909, 0.362], [7.068, 5.393, 4.017], [0.116, 0.238, 7.007], [4.437, 4.866, 8.421], [1.709, 6.735, 6.692], [3.476, 1.321, 9.178], [7.641, 2.299, 9.241], [6.722, 1.049, 2.713]]}}, "run_times": ["melt and quench on the learned potential PET-MAD-S 1.6 (with VASP's single points, to correct its pressure), 6 runs (96 to 99 atoms): 6,951 to 12,329 s each on 4 vCPUs (AMD EPYC).", "r²SCAN+rVV10 relaxation in VASP, 6 runs (96 to 99 atoms): 421 to 693 s each on 16 vCPUs (AMD EPYC, Intel Xeon).", "r²SCAN response to a field in VASP, 4 runs (96 to 99 atoms): 1,819 to 2,531 s each on 16 vCPUs (AMD EPYC, Intel Xeon).", "r²SCAN+rVV10 force constants in VASP, 4 runs (96 to 99 atoms): 628 to 969 s each on 16 vCPUs (AMD EPYC, Intel Xeon).", "r²SCAN+rVV10 elastic constants in VASP, 6 runs (96 to 99 atoms): 1,113 to 3,016 s each on 16 vCPUs (AMD EPYC, Intel Xeon).", "HSE06 levels in VASP, 4 runs (96 to 99 atoms): 413 to 534 s each on 16 vCPUs (AMD EPYC).", "r²SCAN optical spectrum in VASP, 4 runs (96 to 99 atoms): 967 to 1,098 s each on 16 vCPUs (AMD EPYC)."]}